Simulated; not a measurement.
{"formula": "CaGaTeO6", "space_group": "P-31c", "property": "Bader charges", "method": {"name": "r²SCAN, with Bader's analysis of the density", "program": "our DFT code", "known_error": "In our tests on over 100 crystals, our DFT code's and VASP's mean charges of an element differed by 0.01 e in the median, and by about 0.3 e at most, in perchlorates, where our DFT code's match a calculation with all the electrons."}, "notes": ["A Bader charge is not an oxidation state: in a salt it's usually smaller, and in an alloy it also counts how the atoms share the space.", "Our own script averages the atoms' charges, and gives any maximum of the density on a bond between two like atoms of a non-metal or metalloid to those atoms.", "Electrons between the atoms, as in an electride, count as an atom's unless the density has a maximum there.", "The values leave out spin–orbit coupling.", "The remaining notes are on the crystal's structure and ground state.", "Without a U, r²SCAN can turn an insulating oxide or halide with moments into a metal.", "r²SCAN can give a metal moments that are too large, or that the real one lacks, and can choose the wrong order."], "values": {"mean_charges_e": {"Ca": 1.68, "Ga": 2.01, "Te": 3.44, "O": -1.19}, "mean_basin_volumes_Å3": {"Ca": 12.1, "Ga": 7.0, "Te": 8.4, "O": 14.5}}, "structure": {"cell": {"a": 5.159, "c": 9.937}, "sites": [["Ca", "2b", 0, 0, 0], ["Ga", "2c", "1/3", "2/3", 0.25], ["Te", "2d", "2/3", "1/3", 0.25], ["O", "12i", 0.0088, 0.3713, 0.6431]], "relaxed_in": "r²SCAN", "starting_structure": "a calculated one from the Alexandria database"}, "ground_state": {"method": "r²SCAN", "program": "our DFT code", "energy_above_hull_meV_per_atom": 129, "magnetic_order": "ferromagnetic"}, "run_times": {"this_property": ["Our DFT code, r²SCAN single point with Bader charges (18 atoms, 500 k-points, spin-polarised): 30 s on 16 vCPUs (AMD EPYC)."]}}